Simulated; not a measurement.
{"formula": "TlBr", "space_group": "Pm-3m", "property": "the band gap in LAK, TASK, mTASK or HLE17, semilocal stand-ins for a hybrid", "method": {"name": "a meta-GGA made for gaps, starting from the crystal as relaxed in r²SCAN+rVV10", "program": "VASP 6.6.1", "settings": {"functional": "HLE17"}, "run_in": "HLE17", "in_general": "Each meta-GGA is self-consistent on the ground state's structure and magnetic order, without spin–orbit coupling. In our tests against measured gaps, mean errors for s–p semiconductors and wide-gap insulators were: TASK +0.1 and −0.5 eV, mTASK +0.4 and +0.5, LAK −0.2 and −2.4, HLE17 −0.3 and −1.7, and r²SCAN −0.6 and −2.5. All were low for oxides with empty d shells, and TASK averaged −0.7 in oxides and fluorides. VASP gives the levels, and our own scripts find the band edges. Any check in GPAW calls Libxc through a wrapper of our own for LAK and HLE17, and makes some of its PAW files afresh.", "caveats": ["HLE17's authors scaled its exchange and correlation empirically, partly to match semiconductors' measured band gaps, and this crystal may have been among those used."]}, "structure": {"cell": {"a": 3.946}, "sites": [["Tl", "1a", 0, 0, 0], ["Br", "1b", 0.5, 0.5, 0.5]], "relaxed_in": "r²SCAN+rVV10", "starting_structure": "a measured one from the Crystallography Open Database"}, "values": {"band_gap_in_HLE17_in_eV": 2.83, "excess_of_the_least_direct_gap_over_the_band_gap_in_HLE17_in_eV": 0}, "notes_on_the_results": {"notes": ["Band gap in HLE17, by VASP, on the structure that r²SCAN+rVV10 gave: 2.83 eV, direct, at X.", "Band gap in r²SCAN+rVV10 itself, by our DFT code in the ground state: 2.18 eV, direct, at X."]}, "run_times": {"this_calculation": ["VASP, HLE17 ground state and band-edge search (2 atoms, 128 k-points): 50 s on 16 vCPUs (AMD EPYC)."]}}